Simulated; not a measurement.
{"formula": "Mg3MnCo8", "space_group": "R3m", "property": "magnetic ground state among collinear orders", "method": {"name": "r²SCAN", "program": "dft", "known_error": "On metals of V to Ni other than oxides and halides in our tests, it told rightly whether a magnet has a net moment or is an antiferromagnet in 82 of 96, made strong magnets' net moments 14% too large on average, and gave moments to 13 of 22 that have no magnetic order. Its competing phases and elements may have used any of our builds. Put on one zero, their energies agreed within 0.13 meV per atom in nine of ten, but about one magnetic run in fifty ended in another state."}, "notes": ["The moments are spins alone, and a site's is that within a sphere whose radius is about 0.4 of its atom's shortest bond.", "A label such as Mg1 counts that element's sites, in the structure's order.", "Moments that are too large can reverse the polarisation's sign, as they do in iron.", "r²SCAN puts the magnetic metals Cr, Fe and Co too low in energy beside many of their compounds, so one that has been made can seem unstable, most of all where that element is among its competing phases.", "In our tests r²SCAN made most magnetic metals' net moments too large, a few by over half. A weak moment can be several times too large, and even a large one may not be real."], "caution": "Some of these results are doubtful; see the notes after them.", "structure": {"cell": {"a": 4.801, "c": 23.426}, "sites": [["Mg", "3a", 0, 0, 0], ["Mg", "3a", 0, 0, 0.1263], ["Mg", "3a", 0, 0, 0.5028], ["Mn", "3a", 0, 0, 0.6274], ["Co", "3a", 0, 0, 0.3138], ["Co", "3a", 0, 0, 0.8136], ["Co", "9b", 0.1668, 0.8332, 0.898], ["Co", "9b", 0.1675, 0.8325, 0.3962]], "relaxed_in": "r²SCAN", "starting_structure": "a calculated one from the Alexandria database"}, "values": {"magnetic_order": "ferromagnetic", "kind_of_order_is_decided_in_this_method": true, "net_moment_μB_per_formula_unit": 17.23, "magnetisation_T": 1.29, "site_moments_μB": {"Mg1": -0.12, "Mg2": -0.12, "Mg3": -0.11, "Mn": 3.83, "Co1": 1.94, "Co2": 1.85, "Co3": 1.91, "Co4": 1.87}, "spin_polarisation_at_fermi_level_percent": -58, "list_of_orders": [{"order": "parallel spins", "energy_meV_per_magnetic_atom": 0}, {"order": "spins opposed in none of the Co1–Co3 pairs at 2.38 Å, none of the Co1–Co4 pairs at 2.38 Å, none of the Co2–Co4 pairs at 2.40 Å, all of the Co2–Co3 pairs at 2.41 Å and none of the Co4–Mn pairs at 2.76 Å", "energy_meV_per_magnetic_atom": 66}, {"order": "spins opposed in none of the Co1–Co3 pairs at 2.38 Å, none of the Co1–Co4 pairs at 2.38 Å, all of the Co2–Co4 pairs at 2.40 Å, none of the Co2–Co3 pairs at 2.41 Å and none of the Co4–Mn pairs at 2.76 Å", "energy_meV_per_magnetic_atom": 69}, {"order": "Co opposed to Mn (spins opposed in none of the Co1–Co3 pairs at 2.38 Å, none of the Co1–Co4 pairs at 2.38 Å, none of the Co2–Co4 pairs at 2.40 Å, none of the Co2–Co3 pairs at 2.41 Å and all of the Co4–Mn pairs at 2.76 Å)", "energy_meV_per_magnetic_atom": 103}, {"order": "spins opposed in all of the Co1–Co3 pairs at 2.38 Å, none of the Co1–Co4 pairs at 2.38 Å, none of the Co2–Co4 pairs at 2.40 Å, none of the Co2–Co3 pairs at 2.41 Å and all of the Co4–Mn pairs at 2.76 Å", "energy_meV_per_magnetic_atom": 104}]}, "ground_state": {"method": "r²SCAN", "program": "dft", "energy_above_hull_meV_per_atom": 29}, "notes_on_the_results": {"notes": ["By their coarse meshes of k-points, the list's energies can be several meV off.", "The polarisation is averaged over about 0.1 eV, and is negative since it favours the minority spin.", "This is the lowest state found from 33 collinear starts. The list's distances and energies, per Mn or Co atom, are from rougher runs with fewer k-points, on the structure relaxed from parallel spins. With the two compared states relaxed and with the full k-points, the best other state lies 60 meV per Mn or Co atom higher. The list leaves out further states, from +90 up."]}}